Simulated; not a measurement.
{"material": "amorphous La₀.₈Si₀.₂O₀.₉₇N₀.₄₂ on monolayer MoS₂", "family": "amorphous insulators on monolayer channels", "design": {"channel": "MoS2", "host": "La", "guest": "Si", "share": 0.2, "nitrogen": 0.3}, "what": "one periodic stack of amorphous La₀.₈Si₀.₂O₀.₉₇N₀.₄₂ and monolayer MoS₂, with two interfaces", "formula": "La36Mo12H8N20O46S24Si9", "method": "A stack is periodic, with one perfect trigonal prismatic sheet of 12 formula units between the two faces of a film of the insulator. The film was melted and quenched alone by the learned potential PET-MAD, with every mass set to 25 u, and four hydrogens on each face, which extra anions balance (two H₂O in an oxide). Restraints kept it within 21 Å, the anions apart, and each hydrogen on an anion near its face. That potential, with D3's dispersion, laid the sheet on the film and set the stack's height. Then r²SCAN+rVV10 relaxed its atoms for up to about eight steps at Γ, and r²SCAN at one other k-point lined up the sheet and the film's middle by the potentials at their atoms. The insulator's edges are medians over 6 cells of the glass alone, which PET-MAD quenched and r²SCAN relaxed. They are from PBE0 with 1/ε∞ of exact exchange, in one snapshot of PET-MAD's zero-point and 300 K vibrations. The sheet is cut from the 2H crystal, as r²SCAN+rVV10 relaxes that. Its edges are the free sheet's in HSE06, each moved as spin–orbit coupling moves r²SCAN's. The code is our DFT code, but for the crystal, the spin–orbit shifts and the glass's ε∞, which are VASP's.", "check_against_measurements": {"summary": "This method failed its check, against 20 barriers for holes by photoemission on MoS₂ and WS₂ of one or more layers. A change of insulator was 1.31 eV off (root mean square), where 0.5 was allowed and predicting no change gives 1.28. The values were 1.0 eV off, and the worst, one each of TiO₂ and ZnO, 2.5 eV. Three changes of channel on silica were 0.95 eV off, against 0.57. Six conduction edges by internal photoemission were from 0.4 eV too low to 1.4 eV too high. These figures are from before hydrogen was tethered to the anions in the melt. The channel's gap, which the barrier for electrons subtracts, is unchecked, as are the density, the permittivity and the bonds.", "properties": {}}, "caveats": ["The barriers rest on the dipoles of the film's faces, which the potential and the assumed amount of hydrogen set, and the standard errors leave that out. The potential feels no long-range field, and nothing keeps a film unpolarised. So a stack's barriers are for the film's middle, between faces whose own can differ by 2 eV. An insulator that is grown on a sheet may meet it quite differently, and its screening of the sheet's gap isn't included.", "A stack has a gap if r²SCAN gives it over 0.3 eV at its one k-point. The others are averaged in, and the mean is unsound if they are the majority.", "By our own rule, a cell is partly crystallised if its cations' strongest Bragg peak is over half a perfect crystal's. Glassy ones have 0.15 to 0.4 of it, and some lie between.", "The hybrid's gaps of these glasses can miss those of real films by about 2 eV either way. Silica's is 9.9 eV against a measured 8.9 (Afanas'ev and Stesmans, 2000).", "The quick quench leaves defects in some films, such as molecules of water, or silicon with under four anions."], "this_stack": {"electron_barrier_ev": null, "hole_barrier_ev": null, "r2scan_gap_at_one_k_point_ev": 0.064}, "mean_of_all_stacks": {"electron_barrier_ev": null, "hole_barrier_ev": null, "percent_with_a_gap": 6.667}, "partly_crystallised": false, "strongest_bragg_peak_of_the_cations": 0.306, "closest_pair_across_without_hydrogen": {"atoms": "S–O", "angstrom": 2.79}, "hydrogens_on_no_anion": 0, "oxygens_with_two_or_more_hydrogens": 0, "silicons_with_under_four_anions": 1, "quench_ps": 15.0, "structure_from_learned_potential": {"lattice_angstrom": [[11.0, 0.0, 0.0], [-5.5, 9.526, 0.0], [0.0, 0.0, 25.749]], "sites_fractional": [["Mo", 0.1584, 0.6891, 0.0589], ["S", 0.8246, 0.3545, 0.9989], ["S", 0.8249, 0.3538, 0.1188], ["Mo", 0.3269, 0.0233, 0.0573], ["S", 0.9914, 0.6897, 0.9998], ["S", 0.9923, 0.6901, 0.1198], ["Mo", 0.1574, 0.1881, 0.0556], ["S", 0.8266, 0.8556, 0.9973], ["S", 0.8246, 0.8561, 0.1187], ["Mo", 0.327, 0.5251, 0.0556], ["S", 0.9903, 0.1875, 0.9963], ["S", 0.9938, 0.1885, 0.1178], ["Mo", 0.4932, 0.8553, 0.057], ["S", 0.1568, 0.5222, 0.9979], ["S", 0.159, 0.5205, 0.1175], ["Mo", 0.494, 0.3557, 0.0566], ["S", 0.158, 0.0192, 0.9969], ["S", 0.1596, 0.0252, 0.117], ["Mo", 0.6603, 0.6905, 0.0576], ["S", 0.3265, 0.3559, 0.9952], ["S", 0.3249, 0.3588, 0.1135], ["Mo", 0.8255, 0.021, 0.0576], ["S", 0.4952, 0.6907, 0.996], ["S", 0.4922, 0.6888, 0.1173], ["Mo", 0.6577, 0.1877, 0.0576], ["S", 0.3251, 0.8549, 0.9974], ["S", 0.3272, 0.8569, 0.1176], ["Mo", 0.8254, 0.5225, 0.0593], ["S", 0.4939, 0.189, 0.9961], ["S", 0.4937, 0.1896, 0.1179], ["Mo", 0.9906, 0.8558, 0.0586], ["S", 0.6619, 0.5238, 0.9973], ["S", 0.6573, 0.5226, 0.1187], ["Mo", 0.9913, 0.3533, 0.0579], ["S", 0.6593, 0.0223, 0.9966], ["S", 0.6583, 0.0223, 0.1175], ["O", 0.3246, 0.0866, 0.6865], ["La", 0.8076, 0.5179, 0.6164], ["La", 0.3261, 0.9067, 0.736], ["La", 0.3685, 0.5721, 0.4736], ["N", 0.1012, 0.4401, 0.7296], ["La", 0.2721, 0.394, 0.3577], ["O", 0.2605, 0.341, 0.4457], ["O", 0.4681, 0.9317, 0.6506], ["La", 0.8737, 0.1903, 0.6003], ["N", 0.6031, 0.5665, 0.765], ["O", 0.3475, 0.2641, 0.2115], ["O", 0.2645, 0.924, 0.4517], ["O", 0.7078, 0.9422, 0.637], ["La", 0.737, 0.5989, 0.4013], ["La", 0.0759, 0.0176, 0.6985], ["O", 0.4483, 0.8385, 0.4642], ["La", 0.1943, 0.5764, 0.8191], ["O", 0.3089, 0.2062, 0.5704], ["O", 0.1362, 0.4856, 0.4114], ["O", 0.6766, 0.9299, 0.2434], ["O", 0.9087, 0.5066, 0.6988], ["O", 0.5315, 0.1098, 0.4561], ["La", 0.897, 0.6733, 0.7658], ["O", 0.7533, 0.5473, 0.517], ["Si", 0.1191, 0.4633, 0.5637], ["La", 0.0044, 0.1458, 0.8506], ["Si", 0.1803, 0.3445, 0.7373], ["Si", 0.2218, 0.6697, 0.2725], ["La", 0.654, 0.7115, 0.6813], ["O", 0.8297, 0.2905, 0.4118], ["N", 0.7794, 0.0564, 0.5222], ["N", 0.8734, 0.7844, 0.6811], ["N", 0.9359, 0.4943, 0.8105], ["La", 0.9629, 0.4574, 0.3472], ["O", 0.549, 0.1693, 0.774], ["La", 0.0121, 0.2521, 0.4643], ["La", 0.2573, 0.4239, 0.2273], ["La", 0.4552, 0.96, 0.2363], ["O", 0.3193, 0.6757, 0.2235], ["N", 0.6425, 0.6678, 0.5857], ["La", 0.0736, 0.9501, 0.4095], ["La", 0.8795, 0.0504, 0.3127], ["Si", 0.6213, 0.9858, 0.6777], ["O", 0.5992, 0.9013, 0.732], ["O", 0.2613, 0.3232, 0.688], ["N", 0.6517, 0.7149, 0.4783], ["O", 0.2799, 0.148, 0.3809], ["N", 0.0053, 0.7034, 0.3785], ["La", 0.9022, 0.8592, 0.5668], ["N", 0.3031, 0.4175, 0.7865], ["La", 0.1583, 0.8973, 0.8598], ["La", 0.6084, 0.1786, 0.3624], ["N", 0.0408, 0.4695, 0.6207], ["La", 0.5921, 0.3981, 0.2511], ["O", 0.199, 0.5289, 0.3056], ["N", 0.0303, 0.0669, 0.6099], ["O", 0.8072, 0.9049, 0.8486], ["O", 0.7128, 0.2877, 0.579], ["La", 0.4821, 0.1558, 0.6132], ["La", 0.6029, 0.9141, 0.8255], ["O", 0.3519, 0.8456, 0.8193], ["La", 0.2533, 0.7383, 0.3934], ["O", 0.0041, 0.7339, 0.5816], ["O", 0.2143, 0.929, 0.229], ["Si", 0.0658, 0.5276, 0.6834], ["N", 0.5578, 0.3991, 0.6511], ["La", 0.3875, 0.4381, 0.607], ["O", 0.9175, 0.7194, 0.8598], ["N", 0.116, 0.8853, 0.7684], ["O", 0.0394, 0.9602, 0.3186], ["La", 0.3774, 0.2285, 0.4678], ["O", 0.4784, 0.4551, 0.519], ["O", 0.7818, 0.1386, 0.8272], ["Si", 0.4108, 0.9617, 0.4826], ["La", 0.2209, 0.7711, 0.5962], ["O", 0.5913, 0.3635, 0.4242], ["O", 0.1479, 0.0848, 0.8786], ["La", 0.5764, 0.867, 0.5552], ["La", 0.8373, 0.2905, 0.7601], ["O", 0.074, 0.388, 0.8819], ["N", 0.1383, 0.3168, 0.5569], ["O", 0.0955, 0.075, 0.5054], ["O", 0.1254, 0.2423, 0.2876], ["N", 0.4089, 0.9698, 0.5473], ["O", 0.8254, 0.2447, 0.2984], ["Si", 0.4662, 0.5494, 0.7968], ["La", 0.9455, 0.736, 0.2926], ["La", 0.7459, 0.3307, 0.4899], ["La", 0.5393, 0.7273, 0.3086], ["N", 0.4434, 0.476, 0.2844], ["La", 0.461, 0.3142, 0.7302], ["La", 0.8895, 0.5191, 0.891], ["O", 0.6388, 0.9838, 0.3516], ["O", 0.4623, 0.6596, 0.8359], ["O", 0.9383, 0.0716, 0.4017], ["La", 0.6935, 0.9139, 0.4279], ["O", 0.9897, 0.4203, 0.5205], ["N", 0.2813, 0.6107, 0.5564], ["N", 0.3231, 0.8187, 0.3078], ["O", 0.1834, 0.6957, 0.6868], ["O", 0.0565, 0.6189, 0.2626], ["O", 0.4247, 0.64, 0.3862], ["O", 0.7088, 0.1553, 0.6797], ["Si", 0.1419, 0.1626, 0.562], ["O", 0.0529, 0.1874, 0.7562], ["O", 0.1383, 0.6726, 0.8961], ["Si", 0.6365, 0.598, 0.5251], ["O", 0.7597, 0.4882, 0.3178], ["N", 0.5075, 0.1708, 0.2792], ["La", 0.2599, 0.1167, 0.289], ["N", 0.7511, 0.7797, 0.349], ["H", 0.7912, 0.2443, 0.264], ["H", 0.7, 0.9134, 0.209], ["H", 0.1774, 0.9221, 0.1945], ["H", 0.3304, 0.2021, 0.1826], ["H", 0.8282, 0.8311, 0.858], ["H", 0.5416, 0.1683, 0.8112], ["H", 0.1274, 0.4061, 0.9135], ["H", 0.1897, 0.6768, 0.9269]]}, "structure_after_r2scan": {"lattice_angstrom": [[11.0, 0.0, 0.0], [-5.5, 9.526, 0.0], [0.0, 0.0, 25.749]], "sites_fractional": [["Mo", 0.1155, 0.6661, 0.0576], ["S", 0.7813, 0.3319, 0.9956], ["S", 0.7813, 0.3305, 0.1169], ["Mo", 0.2811, 0.9991, 0.0563], ["S", 0.9502, 0.6676, 0.9974], ["S", 0.9479, 0.6658, 0.1182], ["Mo", 0.1145, 0.1644, 0.054], ["S", 0.7838, 0.8326, 0.9953], ["S", 0.7803, 0.8316, 0.1167], ["Mo", 0.2825, 0.5006, 0.054], ["S", 0.9474, 0.1648, 0.9942], ["S", 0.9502, 0.1651, 0.116], ["Mo", 0.4492, 0.8312, 0.0558], ["S", 0.1125, 0.5002, 0.9961], ["S", 0.116, 0.4971, 0.1167], ["Mo", 0.449, 0.332, 0.0544], ["S", 0.1144, 0.9959, 0.9951], ["S", 0.1162, 0.002, 0.1168], ["Mo", 0.6158, 0.6655, 0.0552], ["S", 0.282, 0.3323, 0.9931], ["S", 0.2802, 0.3333, 0.1125], ["Mo", 0.7822, 0.9984, 0.0556], ["S", 0.4504, 0.6672, 0.9939], ["S", 0.4491, 0.6637, 0.1157], ["Mo", 0.6151, 0.1644, 0.0554], ["S", 0.2815, 0.8328, 0.9967], ["S", 0.2843, 0.8338, 0.1168], ["Mo", 0.7826, 0.4989, 0.0567], ["S", 0.4474, 0.1633, 0.9946], ["S", 0.4503, 0.166, 0.1155], ["Mo", 0.9494, 0.8335, 0.0572], ["S", 0.6179, 0.4995, 0.9949], ["S", 0.6137, 0.4976, 0.1163], ["Mo", 0.9481, 0.3313, 0.0559], ["S", 0.6154, 0.9976, 0.9948], ["S", 0.6153, 0.9986, 0.1161], ["O", 0.334, 0.0854, 0.6848], ["La", 0.8253, 0.5281, 0.6197], ["La", 0.3471, 0.9176, 0.7377], ["La", 0.3806, 0.5843, 0.4742], ["N", 0.0962, 0.4206, 0.7295], ["La", 0.2765, 0.4083, 0.3567], ["O", 0.273, 0.3545, 0.4438], ["O", 0.4833, 0.9369, 0.651], ["La", 0.8889, 0.1966, 0.6018], ["N", 0.6195, 0.5671, 0.7691], ["O", 0.3649, 0.2829, 0.2083], ["O", 0.2746, 0.9363, 0.4516], ["O", 0.7218, 0.9442, 0.6371], ["La", 0.7441, 0.6096, 0.4062], ["La", 0.0864, 0.0135, 0.6969], ["O", 0.4555, 0.8464, 0.4638], ["La", 0.2135, 0.5848, 0.8112], ["O", 0.3192, 0.2122, 0.5695], ["O", 0.1452, 0.4986, 0.41], ["O", 0.6981, 0.94, 0.2418], ["O", 0.9216, 0.5109, 0.7019], ["O", 0.5399, 0.1183, 0.4594], ["La", 0.9063, 0.6752, 0.7707], ["O", 0.7683, 0.561, 0.5175], ["Si", 0.1325, 0.472, 0.5652], ["La", 0.0218, 0.1446, 0.8502], ["Si", 0.1887, 0.3382, 0.7368], ["Si", 0.2322, 0.6901, 0.2687], ["La", 0.6635, 0.7107, 0.6836], ["O", 0.8386, 0.2988, 0.413], ["N", 0.788, 0.0676, 0.5215], ["N", 0.8794, 0.7775, 0.6871], ["N", 0.9556, 0.4959, 0.812], ["La", 0.9671, 0.4678, 0.3484], ["O", 0.561, 0.1761, 0.7732], ["La", 0.0261, 0.2651, 0.4644], ["La", 0.2689, 0.4394, 0.2263], ["La", 0.4821, 0.9822, 0.2392], ["O", 0.3299, 0.6888, 0.2205], ["N", 0.6514, 0.6702, 0.587], ["La", 0.0825, 0.9627, 0.4075], ["La", 0.8904, 0.0692, 0.3117], ["Si", 0.6363, 0.9883, 0.678], ["O", 0.6125, 0.9056, 0.7329], ["O", 0.2669, 0.3184, 0.6863], ["N", 0.6627, 0.7279, 0.4812], ["O", 0.2942, 0.1575, 0.3783], ["N", 0.0125, 0.7149, 0.3776], ["La", 0.911, 0.8653, 0.5637], ["N", 0.318, 0.4256, 0.7829], ["La", 0.1776, 0.8979, 0.8616], ["La", 0.6148, 0.1965, 0.3653], ["N", 0.0547, 0.4806, 0.6222], ["La", 0.6046, 0.4143, 0.2521], ["O", 0.1943, 0.5442, 0.3017], ["N", 0.0379, 0.0693, 0.6087], ["O", 0.8274, 0.9009, 0.8504], ["O", 0.7238, 0.2962, 0.5814], ["La", 0.4924, 0.16, 0.6125], ["La", 0.6206, 0.9101, 0.8268], ["O", 0.3796, 0.8572, 0.8204], ["La", 0.2647, 0.7517, 0.3911], ["O", 0.0223, 0.7499, 0.5869], ["O", 0.2627, 0.9752, 0.2178], ["Si", 0.0758, 0.5252, 0.6863], ["N", 0.5708, 0.4116, 0.6529], ["La", 0.3952, 0.4448, 0.6065], ["O", 0.9427, 0.7146, 0.8664], ["N", 0.1327, 0.886, 0.7721], ["O", 0.0495, 0.9724, 0.3146], ["La", 0.3849, 0.2365, 0.4673], ["O", 0.4901, 0.4624, 0.5181], ["O", 0.7964, 0.1388, 0.8293], ["Si", 0.4171, 0.9675, 0.484], ["La", 0.2343, 0.7746, 0.6019], ["O", 0.6031, 0.3718, 0.4261], ["O", 0.165, 0.0871, 0.8842], ["La", 0.5838, 0.8715, 0.5576], ["La", 0.8402, 0.2877, 0.7609], ["O", 0.0998, 0.3924, 0.8792], ["N", 0.1483, 0.3233, 0.5577], ["O", 0.1061, 0.0854, 0.504], ["O", 0.1363, 0.2583, 0.2848], ["N", 0.4149, 0.9685, 0.549], ["O", 0.8363, 0.2618, 0.2952], ["Si", 0.4802, 0.5497, 0.7992], ["La", 0.9342, 0.7416, 0.2965], ["La", 0.7569, 0.3367, 0.4927], ["La", 0.5538, 0.7435, 0.3095], ["N", 0.4521, 0.4915, 0.2831], ["La", 0.4693, 0.3185, 0.7302], ["La", 0.928, 0.5122, 0.8927], ["O", 0.6487, 0.9983, 0.351], ["O", 0.472, 0.6548, 0.8399], ["O", 0.9513, 0.0873, 0.4003], ["La", 0.7049, 0.9328, 0.4295], ["O", 0.0046, 0.4333, 0.5219], ["N", 0.2975, 0.6177, 0.559], ["N", 0.341, 0.8342, 0.3057], ["O", 0.2038, 0.6889, 0.6957], ["O", 0.0796, 0.6704, 0.2541], ["O", 0.4323, 0.6498, 0.385], ["O", 0.725, 0.1581, 0.6805], ["Si", 0.1517, 0.1686, 0.5617], ["O", 0.074, 0.1788, 0.7582], ["O", 0.1731, 0.6765, 0.8947], ["Si", 0.6466, 0.6046, 0.526], ["O", 0.759, 0.4887, 0.3227], ["N", 0.5261, 0.1903, 0.2783], ["La", 0.2707, 0.1297, 0.2869], ["N", 0.7626, 0.7903, 0.351], ["H", 0.7637, 0.248, 0.2707], ["H", 0.7212, 0.9208, 0.2078], ["H", 0.1897, 0.8776, 0.2157], ["H", 0.3437, 0.2039, 0.1861], ["H", 0.849, 0.8291, 0.862], ["H", 0.5541, 0.1667, 0.8105], ["H", 0.168, 0.414, 0.9065], ["H", 0.2476, 0.6872, 0.9172]]}, "definitions": "The barrier for holes is the channel's valence edge less the insulator's, and that for electrons is the insulator's conduction edge less the channel's. By our own rule, the glass's valence edge passes over one filled level for every 20 anions, which in oxides usually puts it 0.2 to 0.7 eV under the highest, and with nitrogen can put it further. Its conduction edge passes over up to as many empty levels that are spread over fewer than ten atoms.", "notes_on_the_results": {"why_null": "Most of this design's stacks have no gap, so charge can cross their interfaces and pin the line-up. The mean barriers are left null, as are those of each stack with no gap."}, "run_times": ["r²SCAN and HSE06 on the channel in our DFT code, 2 runs (3 to 12 atoms): 8 to 30 s each on 16 vCPUs (AMD EPYC, Intel Xeon).", "melt, quench and vibrations of the glass with PET-MAD, 6 runs (98 atoms): 1,778 to 2,466 s each on 4 vCPUs (AMD EPYC).", "r²SCAN relaxation of the glass in our DFT code, 6 runs (98 atoms): 191 to 949 s each on 16 vCPUs (AMD EPYC, Intel Xeon).", "levels of the glass in our DFT code, once with HSE06 and twice with dielectric-dependent PBE0, 6 runs (98 atoms): 305 to 619 s each on 16 vCPUs (AMD EPYC, Intel Xeon).", "melt and quench of the film with PET-MAD, 16 runs (119 atoms): 1,715 to 2,528 s each on 4 vCPUs (AMD EPYC).", "relaxation of the sheet on the film with PET-MAD and D3, 16 runs (155 atoms): 353 to 693 s each on 4 vCPUs (AMD EPYC).", "r²SCAN+rVV10 relaxation of the stack in our DFT code, 15 runs (155 atoms): 92 to 484 s each on 16 vCPUs (AMD EPYC, Intel Xeon).", "r²SCAN+rVV10 relaxation of the stack in our DFT code, with no result as it stopped with an error, 2 runs: 396 to 508 s each on 16 vCPUs (AMD EPYC)."]}